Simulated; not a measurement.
{"formula": "Rb2Ag4S3", "space_group": "C2/m", "property": "point defect", "of": {"defect": "P on S's site", "site": ["S", "4i", 0.0324, 0, 0.7742]}, "method": {"name": "HSE06 supercell at one k-point, with the atoms held where r²SCAN left them after a search in PBEsol, and corrected for its size", "program": "VASP 6.6.1, with our DFT code for the band gap and the permittivities, and pydefect 0.10.1 for the correction"}, "notes": ["Only the nearest neighbours are listed, so longer bonds may be left out.", "The remaining notes are on the crystal's structure and ground state.", "r²SCAN puts Cu's and Ag's filled d levels too high, so such a compound's gap is typically 0.6 to 1.1 eV too narrow, and can close."], "caution": "Some of these results are doubtful; see the notes after them.", "structure": {"cell": {"a": 18.093, "b": 4.3, "c": 11.851, "beta": 108.39}, "sites": [["Rb", "4i", 0.1688, 0, 0.3407], ["Rb", "4i", 0.3113, 0, 0.1581], ["Ag", "4i", 0.0841, 0, 0.5833], ["Ag", "4i", 0.0873, 0, 0.0079], ["Ag", "4i", 0.4813, 0, 0.8688], ["Ag", "4i", 0.4882, 0, 0.6258], ["S", "4i", 0.0324, 0, 0.7742], ["S", "4i", 0.347, 0, 0.8929], ["S", "4i", 0.3614, 0, 0.4596]], "relaxed_in": "r²SCAN", "starting_structure": "a calculated one from the Materials Project"}, "values": {"host_band_gap_eV": 0.94, "stable_charges": [0, -1], "transition_levels": [{"charges": "0/-1", "above_valence_band_eV": null, "below_conduction_band_eV": null}]}, "ground_state": {"method": "r²SCAN", "program": "our DFT code", "energy_above_hull_meV_per_atom": 1, "magnetic_order": "none"}, "notes_on_the_results": {"notes": ["Charges from +1 to −1 were calculated, in a supercell of 54 atoms whose images lie 11.1 Å apart. There, at one mean-value k-point, away from Γ, VASP relaxed eleven defect structures with PBEsol, and then, with r²SCAN, the best at each charge that the defect held. A relaxation stops, often at its first step in the second functional, once it is predicted to gain under 4 meV more in the first or 8 meV in the second, and that gain is counted. One that runs out of steps may have up to 50 meV left. The size correction (after Kumagai and Oba) uses a static permittivity of 8 to 22 by axis, from our DFT code's perturbation theory with r²SCAN. That functional gives this crystal a direct gap of only 0.44 eV, so the permittivity is a rough one, from a coarse k-mesh that avoids the points of high symmetry. Of three sites it is on the one that is lowest at a charge of −1, by 0.36 and 0.41 eV in PBEsol. Its other charges were started only there, and on another site its levels may differ.", "VASP then ran HSE06 on three of the defect's structures and on the perfect cell, with the atoms held. Those are the states that were stable in r²SCAN or might become so, and the hybrid hasn't tested any other charge. The valence-band top is the perfect cell's highest level, moved by r²SCAN's step from its k-point to the true top, and the gap of 0.9 eV is HSE06's by our DFT code.", "A carrier is widely spread in the hybrid. In so small a cell its exchange with itself and the size correction then make its level too deep, so that isn't settled. In our tests such acceptors came out 0.15 to 0.35 eV deeper than measured.", "A charge of +1 isn't counted, since its last carriers are probably the band's own, which only so small a cell holds near the defect.", "As the Fermi level rises through the gap, the defect's charge seems to go from +1 to 0, then −1. (+1/0) isn't settled, and came out 0.08 eV above the valence-band top and 0.86 eV below the conduction-band bottom. (0/−1) isn't settled, and came out 0.41 eV above the valence-band top and 0.52 eV below the conduction-band bottom.", "Counting from the valence-band top, the study from r²SCAN's energies, in the same gap, has (0/−1) at 0.16 eV.", "At a charge of −1, it has 6 Ag at 2.49 to 2.70 Å and 2 Rb at 3.32 Å, where S had 6 Ag at 2.63 to 2.73 Å and 3 Rb at 3.45 Å (of which 1 Rb is now 3.96 Å away). At a charge of 0, with one unpaired electron and 42% of the atoms' spin on two S and one P, it has 6 Ag at 2.50 to 2.61 Å and 2 Rb at 3.39 Å, where S had 6 Ag at 2.63 to 2.73 Å and 3 Rb at 3.45 Å (of which 1 Rb is now 3.89 Å away). At a charge of +1, it has 6 Ag at 2.49 to 2.60 Å and 2 Rb at 3.48 Å, where S had 6 Ag at 2.63 to 2.73 Å and 3 Rb at 3.45 Å (of which 1 Rb is now 3.66 Å away).", "At a charge of +1 and 0 a carrier has a wide orbital, which in so small a cell gains up to 0.10 eV too much by exchange with itself, so it may be bound that much less."], "on_the_method": {"known_error": "Only two deep acceptors' levels were checked, which were 0.06 and 0.13 eV deeper than measured."}}, "run_times": {"this_property": ["Our DFT code, r²SCAN single point (18 atoms, 24 k-points): 15 s on 4 vCPUs (AMD EPYC).", "Our DFT code, HSE06 single point, 2 runs (18 atoms, 60 k-points): 3.3 to 4.1 min each on 32 vCPUs (AMD EPYC).", "Our DFT code, r²SCAN single point with band energies (18 atoms, 60 k-points, bands at 4 k-points): 25 s on 4 vCPUs (AMD EPYC).", "Our DFT code, r²SCAN DFPT permittivity and Born charges with their ground state (18 atoms, 25 k-points): 4.7 min on 16 vCPUs (AMD EPYC).", "Our DFT code, r²SCAN DFPT Γ-point phonons with their ground state (18 atoms, 25 k-points): 23 min on 16 vCPUs (AMD EPYC).", "pydefect, finite-size charge corrections, 12 runs: 2 to 3 s each on 4 vCPUs (AMD EPYC), summing to 29 s.", "Its runs, timed or not, include those on the perfect crystal, and the semilocal search for the defect's structures."]}}